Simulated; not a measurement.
{"formula": "K2Mn2O3", "space_group": "P2_1/c", "property": "magnetic ground state among collinear orders", "method": {"name": "r²SCAN+U (U = 1.7 eV on Mn)", "program": "dft", "known_error": "On oxides and halides with a U in our tests, it told rightly whether a magnet has a net moment or is an antiferromagnet in 158 of 184, missed measured ordered moments by 0.3 μB on average, and gave an order to 10 of 11 that really have none. Its competing phases and elements may have used one too. Put on one zero, their energies agreed within 0.13 meV per atom in nine of ten, but about one magnetic run in fifty ended in another state."}, "notes": ["The moments are spins alone, and a site's is that within a sphere whose radius is about 0.4 of its atom's shortest bond.", "A label such as O2 counts that element's sites, in the structure's order.", "In our tests on oxides of divalent Mn or Ni, the gap in r²SCAN with a U was mostly too narrow, by up to 1.8 eV."], "caution": "Some of these results are doubtful; see the notes after them.", "values": {"magnetic_order": "antiferromagnetic", "kind_of_order_is_decided_in_this_method": true, "net_moment_μB_per_formula_unit": 0.0, "site_moments_μB": {"Mn": [3.91, -3.91], "O2": [0.04, -0.04]}, "list_of_orders": [{"order": "the ground state's order (spins opposed in all of the Mn–Mn pairs at 2.98 Å, all at 3.63 Å, none at 3.99 Å, all at 4.02 Å and all at 5.23 Å)", "energy_meV_per_magnetic_atom": -85}, {"order": "spins opposed in all of the Mn–Mn pairs at 2.98 Å, half at 3.63 Å, half at 3.99 Å, all at 4.02 Å and all at 5.23 Å", "energy_meV_per_magnetic_atom": -81}, {"order": "spins opposed in all of the Mn–Mn pairs at 2.98 Å, half at 3.63 Å, half at 3.99 Å, all at 4.02 Å and none at 5.23 Å", "energy_meV_per_magnetic_atom": -81}, {"order": "spins opposed in none of the Mn–Mn pairs at 2.98 Å, all at 3.63 Å, all at 3.99 Å, all at 4.02 Å and none at 5.23 Å", "energy_meV_per_magnetic_atom": -78}, {"order": "parallel spins", "energy_meV_per_magnetic_atom": 0}]}, "structure": {"cell": {"a": 5.944, "b": 6.486, "c": 6.3, "beta": 113.27}, "sites": [["K", "4e", 0.1871, 0.138, 0.4311], ["Mn", "4e", 0.3324, 0.615, 0.5664], ["O", "2a", 0, 0, 0], ["O", "4e", 0.4181, 0.6309, 0.2786]], "relaxed_in": "r²SCAN+U (U = 1.7 eV on Mn)", "starting_structure": "a calculated one from the Materials Project"}, "ground_state": {"method": "r²SCAN+U", "program": "dft", "energy_above_hull_meV_per_atom": 0}, "notes_on_the_results": {"notes": ["By their coarse meshes of k-points, the list's energies can be several meV off.", "Learned potentials relaxed some other structures of this formula and put them higher, and DFT didn't calculate them, so one may still be lower.", "Spins are opposed in all of the Mn–Mn pairs at 2.87 Å and in all at 3.60 Å. The spins form alternating (1 0 −1) layers, 2.6 Å apart. The pairs that O bridges at over 140° are Mn–O–Mn at 3.99 Å (180°), all opposed; and Mn–O–Mn at 4.02 Å (148°), all parallel.", "This is the lowest state found from 15 collinear starts. The list's distances and energies, per Mn, are from rougher runs with fewer k-points, on the structure relaxed from parallel spins. With the two compared states relaxed and with the full k-points, this state lies 98 meV per Mn below parallel spins. The list leaves out further states, from −77 up.", "By our own fit to the orders' energies, the couplings compete. So a non-collinear order, which this search leaves out, may be lower."]}}